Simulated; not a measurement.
{"formula": "Ba3AgFe2O9", "space_group": "P-3m1", "property": "altermagnetism and spin splitting", "method": {"name": "r²SCAN+U (U = 2.5 eV on Fe)", "program": "dft", "known_error": "Its classing of a given order agreed with a second analysis for all 137 antiferromagnets in our tests, so it is as sure as the calculated order and structure."}, "notes": ["In the calculated order, spins are parallel out to 5.68 Å, and opposed in all of the Fe–Fe pairs at 5.71 Å and in 2/5 at 6.95 Å. The real crystal's pattern can be another.", "The remaining notes are on the crystal's structure and ground state.", "r²SCAN+U can choose the wrong magnetic order, or give one to a crystal that really has none."], "caution": "The crystal's structure or ground state is in some doubt; see the notes after the results.", "structure": {"cell": {"a": 5.678, "c": 6.955}, "sites": [["Ag", "1a", 0, 0, 0], ["Ba", "1b", 0, 0, 0.5], ["Ba", "2d", "1/3", "2/3", 0.1671], ["Fe", "2d", "1/3", "2/3", 0.6636], ["O", "3f", 0.5, 0, 0.5], ["O", "6i", 0.1742, 0.8258, 0.82]], "relaxed_in": "r²SCAN+U (U = 2.5 eV on Fe)", "starting_structure": "a calculated one from the Alexandria database"}, "values": {"is_altermagnet": false, "largest_spin_moment_within_a_sphere_μB": 3.39}, "ground_state": {"method": "r²SCAN+U", "program": "dft", "energy_above_hull_meV_per_atom": 80, "magnetic_order": "antiferromagnetic"}, "notes_on_the_results": {"notes": ["It isn't an altermagnet, since a translation takes one spin's atoms to the other's, which makes the two spins' bands the same at every k-point. None of the orders that were searched is one.", "The remaining notes are on the crystal's structure and ground state.", "The crystal comes out as a metal with its U, which suits insulators: a U favours moments, and an order of charges or orbitals that would open a gap can be missed."]}}